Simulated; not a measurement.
{"subject": "Diffusion of one Ir adatom on bare tetragonal W₂N(001), of the β-Mo₂N type", "series": ["Adatoms on bare tetragonal W₂N(001), of the β-Mo₂N type, in which the adatom changes", "Ir adatoms on bare faces of compounds and semiconductors, in which the substrate changes"], "substrate": "The cell has W₆₄N₃₂ and one adatom, in 12.10 × 12.10 Å at 90°, and is 21.8 Å high. The slab was cut from the bulk crystal, with 4 atomic layers. The lowest 2 are held at the bulk's places. The best arrangements from annealing with the learned potential PET-MAD-S were at most 0.01 eV lower in DFT. Its lattice constants are r²SCAN+rVV10's. This ordered crystal is a model of the cubic phase, whose N atoms are disordered. So a structure in which the slab's atoms have moved far can count some of that gain as binding. The clean slab was relaxed in each semilocal method, also from one random shake, which found nothing lower by over 0.02 eV.", "method": {"rev-vdW-DF2": "Plane-wave PAW in the DFT code, with a cutoff of 510 eV (the middle of a smooth one), 3 × 3 k-points centred on Γ, Gaussian smearing of 0.15 eV extrapolated to zero, and a dipole correction. Sites and saddles were run without spin, unless a test of each found a lower magnetic state. Each site and saddle is converged to 0.03 eV/Å on DFT's own forces, and each saddle's DFT curvature along its path is negative or nearly zero, unless a doubt says otherwise. Forces had an SCF tolerance of 1e-6 eV an atom, which is looser than the default. Each energy had the default, and the program's search for lower electronic states. In a magnetic slab that search keeps the order of the slab's moments.", "r²SCAN+rVV10": "Converged in the same way in the same cell, with a cutoff of 570 eV. rev-vdW-DF2's points didn't give its barriers, so it had a search of its own, from those paths.", "RPBE": "Converged in the same way in the same cell, with a cutoff of 510 eV. Its points began at rev-vdW-DF2's, and it had no search of its own for other sites or paths.", "search": "The learned potential PET-MAD-S v1.6.0, corrected to this case's 35 rev-vdW-DF2 points, proposed the structures. From 9 unlike places it found 1 site and traced 3 paths between sites. Exchange with the surface's atoms isn't covered. Every energy here is DFT's, but which sites a saddle joins, and the stability of each point in other directions, rest on that corrected potential.", "left_out": "The energies have no zero-point or thermal part, and no spin–orbit coupling. The cell is neutral, and the surface has no defects but those named."}, "known_errors": ["Against 87 measured barriers on flat faces, mostly of metals, r²SCAN+rVV10's median error is 26% (0.08 eV), more often too high than too low, which misses our mark of 20%. Between cases that share an adatom or a substrate and differ by over 0.1 eV, it has the right order in 169 of 186 pairs, with a mean error of 47% of the mean difference. The measurements have errors too, and those of different laboratories sometimes differ severalfold. Only 9 of them aren't on metals (Ge(001), Si(001), TiO2(110), graphene), and there the median error is 31% (0.09 eV), or 26% in PBEsol.", "Against 26 measured adsorption energies of metal atoms, nearly all on metals, r²SCAN+rVV10's median error is 26% (0.53 eV; always guessing the measured median gives 15%), and it binds too strongly in 21. That misses our mark of 10%.", "A harder search from other starts, begun on another potential, was made for 19 random cases of this sort (4 slower ones, on the less symmetric faces above all, had not ended, and may do worse). It changed 1 of 18 barriers by over 0.03 eV (+0.12 eV), and 3 more had a value in only one of the searches. Rearranged structures are only met by chance, and it met one over 0.1 eV below the usual search's lowest in 4 of those cases. In one its lowest site was 0.1 eV (3%) lower.", "Thicker or wider slabs of this sort weren't tried with an adatom."], "meanings": "An adsorption energy is from the clean slab and the free atom, and is negative where the atom binds. A barrier for hopping is the highest saddle on the lowest route that was found from the adatom's lowest site to a copy of it, less that site's energy. A structure counts as rearranged, and not as a site, if an atom of the slab has left its place, or if the adatom lies over 2 Å below where it would touch the slab from above (by covalent radii).", "doubts": ["Some of these results are doubtful; see the notes after them."], "energies_eV": {"barrier for hopping, in the easiest direction": {"rev-vdW-DF2": 1.519, "r²SCAN+rVV10": 1.462, "RPBE": 1.519}, "barrier for hopping, in any other direction": {"rev-vdW-DF2": 1.565, "r²SCAN+rVV10": 1.462, "RPBE": 1.632}, "adsorption energy": {"rev-vdW-DF2": -7.263, "r²SCAN+rVV10": -7.005, "RPBE": -6.211}, "adsorption energy in the rearranged structure": {"rev-vdW-DF2": -7.492}}, "agreement_between_methods": ["The barrier for hopping spans 0.057 eV among these 3 methods, or 4% of their mean size.", "The adsorption energy spans 1.052 eV among these 3 methods, or 15% of their mean size.", "They agree on the sign of each energy that more than one of them gives."], "rates_per_second": {"about": "At 25, 100, 250 and 400 °C, for crossing one copy of that saddle from the site that its barrier counts from, by transition-state theory with no tunnelling or recrossing. Every method takes rev-vdW-DF2's prefactors, which treat the adatom alone, on a held slab, as a quantum harmonic oscillator. The prefactors haven't been checked against measurements, and an error of 0.1 eV in a barrier changes a rate 49-fold at 25 °C and 5.6-fold at 400 °C.", "hopping, in the easiest direction": {"prefactor": "1.3e12, 1.3e12, 1.3e12, 1.3e12 (from vibrations of 1.6, 2.5 and 4.1 THz at the site, and 2.7 and 4.8 THz across the saddle)", "rev-vdW-DF2": "2.7e-14, 3.9e-9, 3.0e-3, 5.5e0", "r²SCAN+rVV10": "2.5e-13, 2.3e-8, 1.1e-2, 1.5e1", "RPBE": "2.7e-14, 3.9e-9, 3.0e-3, 5.5e0", "fastest_over_slowest": "9.2, 5.9, 3.5, 2.7"}, "hopping, in any other direction": {"prefactor": "8.7e11, 8.8e11, 8.8e11, 8.8e11 (from vibrations of 1.6, 2.5 and 4.1 THz at the site, and 3.6 and 5.2 THz across the saddle)", "rev-vdW-DF2": "3.1e-15, 6.4e-10, 7.4e-4, 1.7e0", "r²SCAN+rVV10": "1.7e-13, 1.6e-8, 7.2e-3, 1.0e1", "RPBE": "2.3e-16, 7.9e-11, 1.7e-4, 5.3e-1", "fastest_over_slowest": "7.5e2, 2.0e2, 43, 19"}}, "routes_in_rev-vdW-DF2": {"barrier for hopping, in the easiest direction": "On the corrected potential the route has 1 move, of 4.3 Å, and advances by (3.0, -3.0) Å.", "barrier for hopping, in any other direction": "On the corrected potential the route has 1 move, of 4.3 Å, and advances by (3.0, 3.0) Å."}, "sites_and_saddles_in_rev-vdW-DF2": {"lowest site": {"nearest_neighbours_A": "2 W at 2.61, 1 W at 2.69, 1 W at 2.70", "height_over_the_clean_slab's_outermost_atom_A": 1.43, "most_displaced_atom_of_the_slab": "W, by 0.12 Å", "adatom's_Bader_charge_e": -0.79, "adatom's_Hirshfeld_moment_muB": 0.0, "change_in_the_work_function_eV": 0.06, "atoms_around_the_adatom_A": "Ir 0.00 0.00 0.00; W 1.43 -1.43 -1.65; W -1.44 1.43 -1.65; W 1.46 1.46 -1.73; W -1.47 -1.46 -1.73; N 3.06 -0.01 -1.47; N -0.01 3.06 -1.47; N 0.00 -3.07 -1.47; N -3.07 0.00 -1.47; W 0.00 0.00 -3.50"}, "saddle of the hop in the easiest direction": {"energy_over_the_lowest_site_eV": 1.519, "nearest_neighbours_A": "1 N at 2.31, 1 W at 2.41, 1 W at 2.45", "height_over_the_clean_slab's_outermost_atom_A": 1.61, "most_displaced_atom_of_the_slab": "N, by 0.27 Å", "adatom's_Bader_charge_e": -0.56, "adatom's_Hirshfeld_moment_muB": 0.0, "change_in_the_work_function_eV": 0.04, "adatom's_rough_share_of_the_motion_along_the_path": 0.74, "atoms_around_the_adatom_A": "Ir 0.00 0.00 0.00; N 0.04 1.63 -1.63; W -1.58 -0.35 -1.79; W 1.52 -0.20 -1.91; W -1.50 2.92 -1.96; N 3.05 -1.68 -1.64; W 1.60 2.97 -1.88; N -3.08 -1.72 -1.61; W 1.50 -3.16 -1.88; W -0.01 -1.68 -3.64; W 0.04 1.36 -3.79; W -1.49 -3.20 -1.98; N -1.50 -0.14 -3.87"}, "saddle of the hop in another direction": {"energy_over_the_lowest_site_eV": 1.565, "nearest_neighbours_A": "1 N at 1.98, 1 W at 2.36", "height_over_the_clean_slab's_outermost_atom_A": 1.42, "most_displaced_atom_of_the_slab": "N, by 0.43 Å", "adatom's_Bader_charge_e": -0.48, "adatom's_Hirshfeld_moment_muB": 0.0, "change_in_the_work_function_eV": 0.07, "adatom's_rough_share_of_the_motion_along_the_path": 0.78, "atoms_around_the_adatom_A": "Ir 0.00 0.00 0.00; N 0.86 -0.86 -1.56; W -1.12 1.12 -1.74; W 2.15 0.97 -1.63; W -0.97 -2.15 -1.62; W 2.24 -2.24 -1.81; W 0.56 -0.56 -3.62; N -2.55 2.55 -1.44"}, "rearranged structure": {"energy_over_the_lowest_site_eV": -0.229, "nearest_neighbours_A": "1 N at 2.01, 1 W at 2.42, 1 W at 2.46, 1 W at 2.79, 1 W at 2.82", "height_over_the_clean_slab's_outermost_atom_A": 0.91, "most_displaced_atom_of_the_slab": "N, by 1.96 Å, with its neighbours 1 W at 1.96, 1 W at 1.98, 1 Ir at 2.01 Å", "adatom's_Bader_charge_e": -0.71, "adatom's_Hirshfeld_moment_muB": 0.0, "change_in_the_work_function_eV": 0.19, "atoms_around_the_adatom_A": "Ir 0.00 0.00 0.00; N -2.00 0.02 0.15; W 1.29 -1.61 -1.27; W 1.37 1.70 -1.13; W -2.08 1.47 -1.16; W -2.11 -1.52 -1.09; W -0.39 -0.01 -2.98; N 1.13 1.49 -3.17; W 2.65 0.01 -2.93; N -1.88 -1.51 -3.17; W -0.33 3.02 -2.90; W -0.40 -3.02 -2.89"}}, "in_the_other_searches": {"r²SCAN+rVV10": {"lowest site": {"nearest_neighbours_A": "2 W at 2.60, 1 W at 2.68, 1 W at 2.69", "size_of_the_adatom's_moment_muB": 0.44}, "saddle of the easiest hop": {"nearest_neighbours_A": "1 N at 2.35, 1 W at 2.40, 1 W at 2.45", "size_of_the_adatom's_moment_muB": 0.45}}}, "clean_surface": {"work_function_eV": {"rev-vdW-DF2": 4.22, "r²SCAN+rVV10": 3.87, "RPBE": 3.7}, "top_layer's_d_band_centre_from_the_Fermi_level_eV": {"rev-vdW-DF2": {"W": -0.22}}, "largest_Hirshfeld_moment_of_an_atom_muB": {"rev-vdW-DF2": 0.0, "r²SCAN+rVV10": 0.42, "RPBE": 0.0}}, "free_atom": {"moment_muB": {"rev-vdW-DF2": 3.0, "r²SCAN+rVV10": 3.0, "RPBE": 3.0}}, "notes_on_the_results": {"doubts": ["In RPBE another search's lowest site relaxed into a rearranged structure, 0.34 eV under its own. So its barriers are those of a metastable adatom.", "The search met a structure in which the atom has gone beneath the surface, or displaced or reacted with its atoms, and which is 0.23 eV lower in rev-vdW-DF2 and 0.73 eV lower in r²SCAN+rVV10. So any barriers are those of a metastable adatom, and the barrier to that structure, which wasn't calculated, may be lower.", "The clean slab is magnetic in r²SCAN+rVV10 (up to 0.42 μB on an atom), but not in rev-vdW-DF2 and RPBE. That magnetism may be an error of the functional, which its values then carry."]}, "run_times": ["r²SCAN+rVV10 relaxation of a clean slab (96 atoms): 4,241 s on 16 vCPUs (AMD EPYC).", "rev-vdW-DF2 relaxation of a clean slab, 2 runs (96 atoms): 83 to 609 s each on 16 vCPUs (AMD EPYC).", "search for sites and paths on the learned potential PET-MAD-S v1.6.0 (97 atoms): 134 s on 8 vCPUs (Intel Xeon).", "rev-vdW-DF2 single points that steer the search in the DFT code, 7 runs (97 atoms): 75 to 931 s each on 16 vCPUs (AMD EPYC, Intel Xeon).", "search for sites and paths on the learned potential PET-MAD-S v1.6.0, corrected to the DFT points so far, 6 runs (97 atoms): 140 to 866 s each on 8 vCPUs (AMD EPYC, Intel Xeon).", "rev-vdW-DF2 points that settle a minimum, and its search for lower states, in the DFT code, 2 runs (97 atoms): 1,273 to 1,343 s each on 16 vCPUs (AMD EPYC 9755, Intel Xeon).", "rev-vdW-DF2 points that settle a saddle, and its search for lower states, in the DFT code, 3 runs (97 atoms): 630 to 1,049 s each on 16 vCPUs (AMD EPYC, Intel Xeon).", "rev-vdW-DF2 single point of a clean slab, with the search for lower states, in the DFT code (96 atoms): 494 s on 16 vCPUs (AMD EPYC).", "rev-vdW-DF2 states of a free atom in the DFT code (1 atoms): 81 s on 8 vCPUs (AMD EPYC).", "rev-vdW-DF2 single points for the adatom's vibrations in the DFT code, 3 runs (97 atoms): 532 to 808 s each on 16 vCPUs (AMD EPYC, AMD EPYC 9755, Intel Xeon).", "r²SCAN+rVV10 single point of a clean slab, with the search for lower states, in the DFT code (96 atoms): 95 s on one H100.", "r²SCAN+rVV10 states of a free atom in the DFT code (1 atoms): 242 s on 8 vCPUs (AMD EPYC).", "r²SCAN+rVV10 points that settle a minimum, and its search for lower states, in the DFT code (97 atoms): 5,201 s on 32 vCPUs (AMD EPYC 9755).", "r²SCAN+rVV10 points that settle a saddle, and its search for lower states, in the DFT code, 3 runs (97 atoms): 3,156 to 7,036 s each on 32 vCPUs (AMD EPYC, AMD EPYC 9755).", "r²SCAN+rVV10 single points that steer the search in the DFT code, 2 runs (97 atoms): 61 to 86 s each on one H100.", "r²SCAN+rVV10 single points that steer the search in the DFT code (97 atoms): 627 s on 16 vCPUs (AMD EPYC).", "r²SCAN+rVV10 points that settle a minimum, and its search for lower states, in the DFT code, 2 runs (97 atoms): 183 to 222 s each on one H100.", "RPBE relaxation of a clean slab, 2 runs (96 atoms): 103 to 472 s each on 16 vCPUs (AMD EPYC).", "RPBE single point of a clean slab, with the search for lower states, in the DFT code (96 atoms): 574 s on 16 vCPUs (AMD EPYC).", "RPBE states of a free atom in the DFT code (1 atoms): 68 s on 8 vCPUs (AMD EPYC).", "RPBE points that settle a minimum, and its search for lower states, in the DFT code (97 atoms): 1,053 s on 16 vCPUs (AMD EPYC).", "RPBE points that settle a saddle, and its search for lower states, in the DFT code, 3 runs (97 atoms): 868 to 1,078 s each on 16 vCPUs (AMD EPYC, Intel Xeon).", "RPBE points that settle a minimum, and its search for lower states, in the DFT code (97 atoms): 54 s on one H100."]}